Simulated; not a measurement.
{"formula": "LiCa2MnH6", "space_group": "Fm-3m", "property": "band gap", "method": {"name": "HSE06, without phonons or spin–orbit coupling, but for the values that name the coupling", "program": "dft", "known_error": "In our tests on eight compounds of Cr, Fe, Co or Ni without moments, HSE06's gap was always wider than the measured one, by 0.5 to 2.3 eV, about as much as it lay above plain r²SCAN's."}, "values": {"band_gap_eV": 3.57, "gap_type": "direct", "valence_top_at": "X", "conduction_bottom_at": "X", "least_direct_gap_eV": 3.57, "band_gap_with_spin_orbit_eV": 3.56}, "structure": {"cell": {"a": 7.117}, "sites": [["Li", "4a", 0, 0, 0], ["Ca", "8c", 0.25, 0.25, 0.25], ["Mn", "4b", 0.5, 0.5, 0.5], ["H", "24e", 0.2634, 0, 0]], "relaxed_in": "r²SCAN", "starting_structure": "a calculated one from the Open Quantum Materials Database"}, "ground_state": {"method": "r²SCAN", "program": "dft", "energy_above_hull_meV_per_atom": 0, "band_gap_eV": 1.83, "magnetic_order": "none"}, "notes_on_the_results": {"notes": ["The valence bands are as high at W, to within 0.01 eV.", "The gap with spin–orbit coupling is HSE06's, less the 0.01 eV that the coupling takes from the gap in r²SCAN on this structure."]}, "run_times": {"this_property": ["HSE06 single point with band energies (10 atoms, 5×5×5 k-mesh, bands at 3 k-points): 10 s on 16 vCPUs (Intel Xeon).", "r²SCAN+SOC single point with band energies (10 atoms, 5×5×5 k-mesh, with a search for the band edges over many further k-points): 6 s on 16 vCPUs (Intel Xeon).", "Together these used 4.3 vCPU-minutes.", "Of these, the runs added for a study of the band edges with spin–orbit coupling (methods run: r²SCAN+SOC) used 96 vCPU-seconds.", "A calculation may also rest on runs that weren't added for it."]}}